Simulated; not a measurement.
{"material": "amorphous SiO₂/largely crystalline HfO₂ with an oxide layer of 75% P and 25% La", "family": "dipole layers between amorphous silica and largely crystalline hafnia", "design": {"dopant": "La", "codopant": "P", "share": 75}, "added_cations_1e14_per_cm2": {"La": 1.81, "P": 5.44}, "method": "Learned potentials made this structure. NEP89 quenched the two films, and PET-MAD relaxed them, and then, with every mass set to 25 u, melted the middle of the stack at 5000 K, held it at 3200 K for 4.5 ps, cooled it to 1400 K in 9 ps and then to 100 K, and relaxed it. r²SCAN at 500 eV (PAW, Γ point, dipole correction) then relaxed it for up to 12 steps, towards 0.12 eV/Å. Atoms tagged 0 stayed where the potentials put them, and those tagged 2 moved as one body. The undoped stacks' and crystalline oxides' values were calculated beforehand in the DFT code, with the same PAW files. A threshold shift is the vacuum step of a blank, which is the same stack with a layer of HfO₂, less this stack's. In trials with P alone, no chain of bonds joined the silica to the hafnia in 3 of 16 cells. The shift of such a cell is that of two separate faces with the oxide between them, and not of a bonded gate stack.", "check_against_measurements": "This method missed its check: for six elements, differences between mean shifts were 0.32 V off, where 0.25 was allowed and predicting no change gives 0.44. That supports a large change's direction, and not its size. The other quantities are unchecked. No measured shift was compared for P.", "limits": "There is no silicon channel, gate metal or fixed charge, and the layer was put at the interface by hand. The potentials have no explicit long-range electrostatics. PET-MAD's energies favour large dipoles more than r²SCAN's do, so it probably exaggerates differences between layers. The slab's free faces can set its gap. The melt's height is fixed by an assumed volume for each oxide, which the added thickness mostly repeats.", "note": "This is one small glass. Its step scatters from glass to glass by 0.6 to 1.2 V, depending on the layer, so only the mean of many is a prediction. A state's shares are as the DFT code divides it among the atoms, and another division would give other shares.", "zero_of_the_shifts": "The blank only adds HfO₂ to HfO₂, which should shift nothing, yet its vacuum step lies 0.26 ± 0.05 V from that of the stack with no layer, for an unknown cause. So the zero of these shifts is unsure by about that much, and those from the blank were mostly more negative than the measured ones.", "threshold_shift_of_all_cells_V": {"mean": -0.51, "standard_error": 0.103, "cells": 127, "mean_from_the_stack_with_no_layer": -0.246}, "r2SCAN": {"vacuum_step_hafnia_less_silica_eV": -0.948, "slab_gap_eV": 4.139, "highest_filled_state_shares": {"Si": 0.0, "O": 0.96, "Hf": 0.01, "P": 0.02, "La": 0.01}, "lowest_empty_state_shares": {"Si": 0.0, "O": 0.42, "Hf": 0.58, "P": 0.01, "La": 0.0}, "threshold_shift_V": -0.425, "largest_force_left_eV_per_angstrom": 0.095, "dopants": {"La": {"effective_coordination_number": 4.26, "oxygen_bond_angstrom": 2.341, "share_of_its_oxygens_on_Si": 0.2, "share_of_its_oxygens_on_Hf": 0.3}, "P": {"effective_coordination_number": 3.95, "oxygen_bond_angstrom": 1.539, "share_of_its_oxygens_on_Si": 0.12, "share_of_its_oxygens_on_Hf": 0.67}}, "Si_O_Si_bridges": 46, "oxygens_on_one_Si": 4, "O_O_bonds": 0}, "structure_from_the_learned_potentials": {"cell_angstrom": [10.5, 10.5, 30.0], "elements": "Si Si Si O Si O Si O O O O Si Si Si Si O O Si O Si Si O O Si O Si O O Si O O Si O Si O Si Si O Si Si Si O O O O O O O O Si O O O O Si O O O O O O O O O O O O O O O O O O Hf Hf O O O O O O O O O Hf O O O O O O O O Hf O O O Hf O Hf O O Hf O Hf Hf Hf O O O Hf O O Hf Hf O O Hf O O Hf Hf O O O Hf Hf O O Hf Hf O Hf O O O O Hf Hf O O Hf O O O O O O P O O O P P O O P O O O O La P O O O La O O P", "tags": "10111100011101110101110110100110100001000111000001010100100100000101011121111211211122212221211122121122112222222211222211212111121121211212122111111111111111111111111111", "positions_angstrom": [[2.863, 7.033, 11.128], [4.583, 10.281, 6.112], [5.424, 6.059, 10.931], [0.951, 0.264, 11.27], [7.639, 9.601, 12.597], [8.445, 3.921, 10.081], [7.96, 3.932, 8.497], [3.571, 0.845, 5.354], [2.392, 4.998, 7.616], [2.71, 4.213, 15.815], [5.858, 6.919, 9.643], [8.135, 6.632, 11.583], [2.43, 1.911, 5.871], [5.013, 0.869, 12.499], [4.398, 3.152, 10.414], [3.074, 0.557, 9.829], [4.439, 0.126, 7.715], [1.785, 4.29, 11.816], [9.932, 1.533, 7.37], [9.177, 4.013, 11.573], [9.936, 10.322, 10.813], [4.316, 6.822, 11.815], [4.771, 2.489, 8.892], [2.494, 10.259, 11.127], [5.123, 4.56, 10.462], [3.667, 1.329, 8.516], [3.188, 6.532, 9.625], [2.744, 3.464, 5.443], [8.448, 7.494, 6.669], [7.801, 8.161, 11.893], [3.548, 0.127, 12.348], [3.612, 7.319, 6.399], [1.83, 5.932, 11.717], [7.721, 10.218, 5.93], [0.664, 5.128, 5.75], [2.115, 6.365, 8.447], [6.062, 6.389, 8.137], [8.34, 3.158, 12.613], [2.249, 4.91, 5.991], [8.604, 1.15, 8.224], [9.87, 1.815, 5.766], [2.83, 3.496, 10.801], [10.158, 8.812, 10.239], [8.671, 6.654, 10.059], [9.361, 3.34, 5.429], [0.924, 1.578, 5.302], [7.606, 2.42, 8.039], [9.434, 7.773, 7.946], [8.337, 8.736, 5.628], [9.899, 7.452, 9.406], [4.711, 6.505, 7.277], [5.031, 2.148, 11.517], [7.852, 10.403, 7.543], [8.981, 10.38, 12.129], [9.651, 4.77, 6.172], [9.295, 4.494, 7.745], [0.704, 6.509, 9.226], [6.132, 10.405, 5.585], [3.072, 6.178, 5.343], [9.146, 5.57, 12.267], [4.128, 8.732, 5.813], [7.008, 7.414, 7.362], [8.808, 6.131, 5.838], [6.715, 4.896, 8.127], [2.352, 7.602, 7.408], [0.158, 8.262, 17.336], [8.712, 0.802, 5.187], [2.449, 8.608, 11.17], [2.51, 1.845, 7.498], [9.182, 0.751, 9.699], [6.729, 5.854, 11.849], [0.303, 3.745, 11.47], [8.661, 1.684, 24.74], [3.358, 6.743, 20.718], [5.788, 1.882, 19.183], [4.492, 5.063, 21.243], [7.042, 0.222, 18.393], [8.63, 3.435, 22.785], [4.49, 0.195, 18.874], [1.451, 1.523, 17.577], [0.976, 8.67, 24.813], [4.144, 8.642, 21.071], [6.849, 6.046, 20.098], [1.655, 10.13, 19.677], [4.785, 5.173, 23.27], [8.664, 8.677, 24.749], [8.628, 10.424, 22.793], [1.01, 5.883, 17.541], [5.905, 3.426, 22.973], [3.415, 1.677, 24.752], [8.633, 6.935, 22.784], [4.794, 1.712, 21.013], [0.66, 6.929, 22.984], [8.574, 3.398, 20.594], [1.705, 3.549, 19.044], [9.565, 5.19, 21.116], [3.416, 8.668, 24.74], [7.374, 6.926, 24.366], [2.244, 3.976, 13.363], [10.04, 5.181, 23.271], [4.181, 3.091, 18.838], [7.126, 3.404, 19.093], [7.369, 3.43, 24.366], [3.381, 6.906, 22.792], [0.575, 5.346, 19.463], [3.451, 0.012, 20.614], [10.041, 8.676, 23.283], [3.375, 10.43, 22.795], [3.376, 3.417, 22.786], [3.414, 5.164, 24.746], [10.041, 1.678, 23.278], [0.974, 1.679, 24.808], [0.971, 5.179, 24.804], [7.372, 10.428, 24.374], [0.788, 1.541, 19.433], [10.014, 8.49, 21.168], [0.653, 3.428, 22.987], [2.125, 10.424, 24.383], [6.225, 8.674, 24.797], [0.654, 10.426, 23.0], [3.211, 3.532, 20.633], [8.191, 4.731, 17.512], [6.22, 5.177, 24.795], [5.249, 8.212, 14.2], [8.661, 5.185, 24.736], [8.411, 7.263, 20.758], [5.313, 9.272, 17.525], [7.553, 1.273, 20.459], [10.011, 2.124, 20.938], [2.124, 6.92, 24.376], [0.31, 8.647, 19.31], [1.685, 7.287, 19.725], [4.784, 1.678, 23.276], [9.589, 3.966, 18.854], [6.222, 1.683, 24.799], [9.531, 6.88, 19.211], [2.242, 1.722, 20.818], [4.792, 8.672, 23.273], [2.881, 2.798, 17.209], [5.9, 10.427, 22.989], [7.695, 9.202, 20.318], [2.125, 3.424, 24.374], [5.906, 6.923, 22.975], [1.984, 5.147, 20.931], [4.813, 10.334, 15.802], [0.85, 7.103, 15.298], [3.749, 8.269, 17.087], [6.434, 5.726, 17.647], [6.641, 8.069, 14.792], [7.256, 6.716, 14.49], [3.02, 1.544, 15.404], [6.281, 10.411, 12.174], [7.992, 0.024, 19.629], [0.195, 6.856, 16.628], [9.498, 0.065, 19.2], [7.563, 9.251, 14.177], [5.928, 6.444, 18.896], [5.2, 1.47, 14.034], [6.682, 8.409, 16.28], [4.633, 4.114, 14.144], [6.116, 7.951, 18.806], [7.014, 4.358, 14.06], [3.242, 4.644, 14.423], [9.297, 6.183, 16.564], [5.01, 2.207, 16.582], [4.434, 6.2, 19.063], [3.014, 8.265, 15.041], [3.195, 6.138, 14.308], [7.876, 3.674, 16.022], [4.513, 1.278, 15.447]]}, "structure_after_r2SCAN": {"cell_angstrom": [10.5, 10.5, 30.0], "elements": "Si Si Si O Si O Si O O O O Si Si Si Si O O Si O Si Si O O Si O Si O O Si O O Si O Si O Si Si O Si Si Si O O O O O O O O Si O O O O Si O O O O O O O O O O O O O O O O O O Hf Hf O O O O O O O O O Hf O O O O O O O O Hf O O O Hf O Hf O O Hf O Hf Hf Hf O O O Hf O O Hf Hf O O Hf O O Hf Hf O O O Hf Hf O O Hf Hf O Hf O O O O Hf Hf O O Hf O O O O O O P O O O P P O O P O O O O La P O O O La O O P", "tags": "10111100011101110101110110100110100001000111000001010100100100000101011121111211211122212221211122121122112222222211222211212111121121211212122111111111111111111111111111", "positions_angstrom": [[2.877, 7.017, 11.119], [4.583, 10.281, 6.112], [5.444, 6.045, 10.933], [0.95, 0.248, 11.266], [7.627, 9.592, 12.555], [8.456, 3.914, 10.076], [7.96, 3.932, 8.497], [3.571, 0.845, 5.354], [2.392, 4.998, 7.616], [2.832, 4.155, 15.801], [5.868, 6.912, 9.645], [8.146, 6.618, 11.584], [2.43, 1.911, 5.871], [5.012, 0.83, 12.466], [4.404, 3.145, 10.414], [3.064, 0.543, 9.812], [4.439, 0.126, 7.715], [1.809, 4.268, 11.813], [9.932, 1.533, 7.37], [9.199, 4.005, 11.564], [9.936, 10.316, 10.806], [4.332, 6.819, 11.798], [4.771, 2.489, 8.892], [2.49, 10.24, 11.108], [5.135, 4.549, 10.464], [3.667, 1.329, 8.516], [3.196, 6.519, 9.615], [2.744, 3.464, 5.443], [8.448, 7.494, 6.669], [7.798, 8.146, 11.872], [3.543, 0.105, 12.323], [3.612, 7.319, 6.399], [1.851, 5.911, 11.712], [7.721, 10.218, 5.93], [0.664, 5.128, 5.75], [2.115, 6.365, 8.447], [6.062, 6.389, 8.137], [8.365, 3.155, 12.61], [2.249, 4.91, 5.991], [8.604, 1.15, 8.224], [9.87, 1.815, 5.766], [2.836, 3.485, 10.776], [10.156, 8.807, 10.233], [8.675, 6.638, 10.055], [9.361, 3.34, 5.429], [0.924, 1.578, 5.302], [7.606, 2.42, 8.039], [9.434, 7.773, 7.946], [8.337, 8.736, 5.628], [9.897, 7.446, 9.406], [4.711, 6.505, 7.277], [5.027, 2.129, 11.512], [7.852, 10.403, 7.543], [8.975, 10.373, 12.114], [9.651, 4.77, 6.172], [9.295, 4.494, 7.745], [0.705, 6.51, 9.222], [6.132, 10.405, 5.585], [3.072, 6.178, 5.343], [9.168, 5.562, 12.258], [4.128, 8.732, 5.813], [7.008, 7.414, 7.362], [8.808, 6.131, 5.838], [6.715, 4.896, 8.127], [2.352, 7.602, 7.408], [0.248, 8.093, 17.333], [8.712, 0.802, 5.187], [2.45, 8.589, 11.137], [2.51, 1.845, 7.498], [9.185, 0.747, 9.692], [6.746, 5.833, 11.852], [0.321, 3.733, 11.474], [8.767, 1.572, 24.742], [3.467, 6.634, 20.715], [5.882, 1.755, 19.212], [4.611, 4.951, 21.236], [7.143, 0.125, 18.37], [8.737, 3.323, 22.787], [4.589, 0.091, 18.897], [1.649, 1.366, 17.611], [1.082, 8.558, 24.815], [4.25, 8.528, 21.073], [6.944, 5.985, 20.056], [1.756, 10.002, 19.707], [4.892, 5.06, 23.272], [8.771, 8.564, 24.751], [8.734, 10.312, 22.795], [1.084, 5.717, 17.548], [6.011, 3.314, 22.975], [3.521, 1.565, 24.754], [8.74, 6.822, 22.786], [4.905, 1.603, 21.028], [0.767, 6.817, 22.986], [8.691, 3.254, 20.615], [1.82, 3.44, 19.041], [9.671, 5.071, 21.123], [3.523, 8.556, 24.742], [7.481, 6.814, 24.368], [2.303, 3.924, 13.343], [10.147, 5.068, 23.273], [4.302, 2.977, 18.834], [7.21, 3.303, 19.145], [7.476, 3.318, 24.368], [3.488, 6.794, 22.794], [0.679, 5.216, 19.479], [3.544, -0.108, 20.627], [10.147, 8.563, 23.284], [3.482, 10.317, 22.797], [3.482, 3.305, 22.788], [3.521, 5.051, 24.748], [10.148, 1.566, 23.28], [1.08, 1.566, 24.81], [1.078, 5.066, 24.806], [7.479, 10.316, 24.376], [0.908, 1.427, 19.438], [10.12, 8.375, 21.162], [0.759, 3.316, 22.989], [2.232, 10.312, 24.385], [6.332, 8.561, 24.799], [0.76, 10.313, 23.002], [3.331, 3.425, 20.634], [8.235, 4.552, 17.569], [6.326, 5.065, 24.797], [5.265, 8.132, 14.234], [8.768, 5.072, 24.738], [8.532, 7.131, 20.76], [5.364, 9.205, 17.504], [7.674, 1.137, 20.449], [10.128, 1.985, 20.966], [2.231, 6.808, 24.378], [0.421, 8.521, 19.302], [1.789, 7.165, 19.722], [4.89, 1.565, 23.277], [9.699, 3.795, 18.881], [6.328, 1.571, 24.801], [9.651, 6.752, 19.223], [2.358, 1.614, 20.81], [4.899, 8.56, 23.275], [2.975, 2.733, 17.211], [6.006, 10.315, 22.991], [7.822, 9.068, 20.258], [2.231, 3.312, 24.376], [6.013, 6.81, 22.977], [2.098, 5.034, 20.937], [4.686, 10.215, 15.787], [0.876, 6.903, 15.3], [3.827, 8.138, 17.153], [6.518, 5.631, 17.618], [6.68, 8.06, 14.772], [7.356, 6.74, 14.454], [3.025, 1.536, 15.322], [6.268, 10.376, 12.092], [8.103, -0.096, 19.592], [0.246, 6.676, 16.644], [9.605, -0.043, 19.159], [7.533, 9.277, 14.137], [6.012, 6.364, 18.859], [5.227, 1.337, 14.024], [6.762, 8.408, 16.257], [4.715, 4.06, 14.096], [6.169, 7.87, 18.758], [7.114, 4.366, 14.1], [3.32, 4.575, 14.393], [9.349, 6.01, 16.612], [5.031, 2.058, 16.558], [4.525, 6.09, 19.049], [3.006, 8.139, 15.142], [3.253, 6.069, 14.266], [7.919, 3.54, 16.058], [4.487, 1.172, 15.409]]}, "run_times": ["melt and quench of 2 cells with the learned potential PET-MAD, 64 runs (170 atoms): 2,454 to 5,757 s each on 4 vCPUs (AMD EPYC, Intel Xeon).", "r²SCAN relaxation, 128 runs (170 atoms): 108 to 1,222 s each on 16 vCPUs (AMD EPYC, Intel Xeon).", "HSE06 single point, 4 runs (170 atoms): 408 to 921 s each on 16 vCPUs (AMD EPYC, Intel Xeon)."]}